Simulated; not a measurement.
{"formula": "C10H12Cu2N10O2", "space_group": "P2_1/c", "property": "relaxed structure and formation energy", "method": {"name": "r²SCAN+rVV10", "program": "dft", "known_error": "On molecular and organic crystals with hydrogen in our tests, none with a Hubbard U, it put 14 formation energies 0.1 eV per atom below their measured enthalpies, and made volumes 5% too small, on average. Its competing phases and elements may have used any of our builds. Put on one zero, their energies agreed within 0.13 meV per atom in nine of ten, but about one magnetic run in fifty ended in another state."}, "notes": ["The hull is built from a list of measured and predicted phases of these elements, in the same method. Most of those were relaxed by a learned potential and then loosely by DFT, which in a few left the potential's cell as it was.", "In our tests the cohesive energies of 22 transition metals missed by 0.4 eV per atom on average, and a compound carries its elements' errors in proportion.", "The formation energy leaves out zero-point energy, which matters with so much hydrogen, and in our tests those of compounds rich in N–H bonds lay 0.06 to 0.19 eV per atom below their measured enthalpies.", "An organic compound can lie far above the hull and still keep, since its bonds change only over high barriers.", "The groups are judged by their atoms' distances, and leave out bonds to metals.", "A label such as C1 counts that element's sites, in the structure's order.", "The formation energy is relative to fcc Cu, graphite, O₂ molecules, N₂ molecules and H₂ molecules.", "Our list of phases has no other structure of this formula, so none was compared.", "r²SCAN binds monovalent Cu in oxides too weakly against divalent Cu and the metal, by about 0.1 eV for each Cu atom in our test against measurement. So it makes Cu₂O unstable against CuO and Cu, though the real one is stable.", "Without a U, the gap in r²SCAN+rVV10 of a compound with moments on an open d shell can be several times too narrow.", "r²SCAN+rVV10 can choose the wrong magnetic order, or give one to a crystal that really has none."], "values": {"formation_energy_eV_per_atom": -0.088, "energy_above_hull_meV_per_atom": 234, "cohesive_energy_eV_per_atom": 4.73, "band_gap_eV": 1.82, "gap_is_direct": false, "least_direct_gap_eV": 1.85, "density_g_per_cm3": 2.04, "volume_Å3_per_atom": 9.76, "magnetic_order": "antiferromagnetic", "kind_of_order_is_decided_in_this_method": true, "net_moment_μB_per_formula_unit": 0.0, "covalent_groups_of_non_metals_per_formula_unit": {"C6H12N4O2": 1, "C2N3": 2}, "dimensions_of_bonding": 1, "is_polar": false, "nearest_neighbours_Å": {"N–H": 1.02, "C–H": 1.09, "C–N": 1.17, "C–O": 1.27, "Cu–N": 1.93}, "neighbours": {"Cu": "4 N at 1.93 to 2.26 Å and 1 O at 2.04 Å [distorted CuN₄O square pyramid]", "C1": "1 O at 1.27 Å, 1 N at 1.30 Å (O–C–N 129°) and 1 C at 1.50 Å", "C2 and C3": "2 N at 1.17 to 1.30 Å (173 to 174° apart)", "C4 and C5": "2 H at 1.09 to 1.10 Å (108 to 109° apart), 1 N at 1.45 to 1.47 Å and 1 C at 1.52 Å (N–C–C 106 to 108°)", "O": "1 C at 1.27 Å and 1 Cu at 2.04 Å (C–O–Cu 110°)", "N1": "1 C at 1.17 Å and 1 Cu at 1.94 Å (C–N–Cu 165°)", "N2": "2 C at 1.30 and 1.45 Å (126° apart) and 1 Cu at 1.93 Å", "N3": "1 C at 1.17 Å and 1 Cu at 2.26 Å (C–N–Cu 147°)", "N4": "2 H at 1.02 and 1.03 Å (108° apart), 1 C at 1.47 Å and 1 Cu at 2.02 Å (C–N–Cu 108°)", "N5": "2 C at 1.29 and 1.30 Å (124° apart)", "H1": "1 N at 1.03 Å, facing 1 O at 1.81 Å (N–H···O 175°)", "H2, H3, H5 and H6": "1 C at 1.09 to 1.10 Å", "H4": "1 N at 1.02 Å, facing 1 N at 2.08 Å (N–H···N 167°)"}, "lowest_mixture_of_other_formulas": [{"formula": "C3H6N6", "space_group": "P2_1/c", "share_of_atoms": 0.417, "formation_energy_eV_per_atom": -0.23}, {"formula": "NH4CH2O2N", "space_group": "Ibam", "share_of_atoms": 0.306, "formation_energy_eV_per_atom": -0.731, "structure_is_from": "the Materials Project"}, {"formula": "C", "share_of_atoms": 0.167}, {"formula": "N2", "space_group": "P4_2/mnm", "share_of_atoms": 0.056, "formation_energy_eV_per_atom": -0.047, "structure_is_from": "the Materials Project"}, {"formula": "Cu", "share_of_atoms": 0.056}], "energy_above_that_mixture_meV_per_atom": 234}, "structure": {"cell": {"a": 6.93, "b": 9.65, "c": 11.488, "beta": 113.86}, "sites": [["Cu", "4e", 0.0721, 0.1333, 0.2163], ["C", "4e", 0.0924, 0.0359, 0.9946], ["C", "4e", 0.1711, 0.672, 0.1127], ["C", "4e", 0.2538, 0.5959, 0.9496], ["C", "4e", 0.3311, 0.1605, 0.6737], ["C", "4e", 0.3541, 0.2156, 0.0986], ["O", "4e", 0.1389, 0.006, 0.9011], ["N", "4e", 0.0928, 0.6737, 0.1856], ["N", "4e", 0.1825, 0.1232, 0.0866], ["N", "4e", 0.2507, 0.5255, 0.8661], ["N", "4e", 0.2856, 0.212, 0.7808], ["N", "4e", 0.273, 0.682, 0.0408], ["H", "4e", 0.2362, 0.1334, 0.8223], ["H", "4e", 0.1952, 0.0992, 0.6129], ["H", "4e", 0.3445, 0.2497, 0.0059], ["H", "4e", 0.4203, 0.2473, 0.3485], ["H", "4e", 0.4714, 0.0946, 0.7055], ["H", "4e", 0.5069, 0.1642, 0.148]], "relaxed_in": "r²SCAN+rVV10", "before_relaxation": {"source": "a measured one from the Crystallography Open Database", "space_group": "P2_1/c", "cell": {"a": 7.062, "b": 9.697, "c": 11.68, "beta": 110.37}, "sites": [["Cu", "4e", 0.0654, 0.119, 0.2136], ["C", "4e", 0.0957, 0.0324, 0.9961], ["C", "4e", 0.1782, 0.6652, 0.1155], ["C", "4e", 0.2488, 0.605, 0.9483], ["C", "4e", 0.3494, 0.1882, 0.6814], ["C", "4e", 0.3698, 0.1864, 0.1093], ["O", "4e", 0.1413, 0.0086, 0.9015], ["N", "4e", 0.0971, 0.6589, 0.1846], ["N", "4e", 0.1874, 0.1055, 0.0904], ["N", "4e", 0.2333, 0.5448, 0.8616], ["N", "4e", 0.2766, 0.2333, 0.7793], ["N", "4e", 0.2832, 0.6825, 0.0445], ["H", "4e", 0.2233, 0.1612, 0.8061], ["H", "4e", 0.2547, 0.1233, 0.6281], ["H", "4e", 0.3798, 0.2136, 0.0317], ["H", "4e", 0.3803, 0.2333, 0.3426], ["H", "4e", 0.4792, 0.1426, 0.7164], ["H", "4e", 0.4891, 0.1336, 0.1547]]}}, "measured": ["Measured at an unlisted temperature: a = 7.062 Å, b = 9.697 Å, c = 11.680 Å and β = 110.37° (Chu et al., Acta Crystallographica E, 2003; COD 2201862). The relaxed volume is 6.3% smaller. In the measured cell, the relaxed fractional coordinates put the farthest atom 0.48 Å from its measured place."], "notes_on_the_results": {"notes": ["DFT reaches this structure both by itself and after a learned potential has taken the relaxation's first steps. No distortion of lower symmetry was looked for, except any that an order of spins or orbitals brings, so the crystal may be unstable against one.", "Its volume ends 6% smaller than in the measured structure from which it began. The calculation leaves out thermal and zero-point expansion.", "The strongest bonds, judged by their lengths, form chains, and the shortest contact between those is O–H at 1.81 Å. Between atoms other than H it is O–N at 2.83 Å.", "The band gap is indirect, from the zone-boundary point k = (0.5, 0.5, 0) to Γ. The least direct gap lies at the zone-boundary point k = (0, 0.5, 0). Here k is in the reciprocal axes of the conventional cell."]}, "run_times": {"relaxation_and_ground_state": ["The learned potential PET-MAD, first guess at the structure, which DFT may not use (72 atoms): 37 s on 4 vCPUs (AMD EPYC).", "r²SCAN+rVV10 single point, 19 runs: from 8 s (72 atoms, 12 k-points, light settings) to 23 s (72 atoms, 16 k-points, spin-polarised) on 16 vCPUs (AMD EPYC), summing to 5.5 min.", "r²SCAN+rVV10 relaxation, 7 runs (72 atoms, spin-polarised): from 17 s (12 k-points, 2 steps) to 91 s (16 k-points, 14 steps) on 16 vCPUs, summing to 5.7 min.", "r²SCAN+rVV10 single point with band energies, 2 runs (72 atoms, 60 k-points, spin-polarised): 89 s (bands at 35 k-points) and 1.9 min (bands at 63 k-points) on 16 vCPUs (AMD EPYC).", "Together these used 3.9 vCPU-hours."]}}